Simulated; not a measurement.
{"formula": "La4Ni3Si", "space_group": "Pmm2", "property": "Bader charges", "method": {"name": "r²SCAN, with Bader's analysis of the density", "program": "our DFT code", "known_error": "In our tests on over 100 crystals, our DFT code's and VASP's mean charges of an element differed by 0.01 e in the median, and by about 0.3 e at most, in perchlorates, where our DFT code's match a calculation with all the electrons."}, "notes": ["Sites are numbered by element in the order of the structure's list, and are given only where an element's atoms differ by 0.05 e or more.", "A Bader charge is not an oxidation state: in a salt it's usually smaller, and in an alloy it also counts how the atoms share the space.", "Our own script averages the atoms' charges, and gives any maximum of the density on a bond between two like atoms of a non-metal or metalloid to those atoms.", "Electrons between the atoms, as in an electride, count as an atom's unless the density has a maximum there."], "structure": {"cell": {"a": 4.443, "b": 4.346, "c": 9.65}, "sites": [["La", "1a", 0, 0, 0], ["La", "1b", 0, 0.5, 0.3129], ["La", "1c", 0.5, 0, 0.4855], ["La", "1d", 0.5, 0.5, 0.7787], ["Ni", "1a", 0, 0, 0.691], ["Ni", "1b", 0, 0.5, 0.591], ["Ni", "1c", 0.5, 0, 0.2007], ["Si", "1d", 0.5, 0.5, 0.0992]], "relaxed_in": "r²SCAN", "starting_structure": "a calculated one from the Alexandria database"}, "values": {"mean_charges_e": {"La": 1.1, "Ni": -1.06, "Si": -1.21}, "charges_of_unlike_sites_e": {"La1": 1.21, "La2": 1.05, "La3": 0.99, "La4": 1.13}, "mean_basin_volumes_Å3": {"La": 24.9, "Ni": 20.5, "Si": 25.5}}, "ground_state": {"method": "r²SCAN", "program": "our DFT code", "energy_above_hull_meV_per_atom": 34, "magnetic_order": "none"}, "run_times": {"this_property": ["Our DFT code, r²SCAN single point with Bader charges (8 atoms, 486 k-points): 76 s on 4 vCPUs (AMD EPYC)."]}}